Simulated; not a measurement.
{"formula": "Ni2Pt8Zn", "space_group": "C2/m", "property": "Bader charges", "method": {"name": "r²SCAN, with Bader's analysis of the density", "program": "our DFT code", "known_error": "In our tests on over 100 crystals, our DFT code's and VASP's mean charges of an element differed by 0.01 e in the median, and by about 0.3 e at most, in perchlorates, where our DFT code's match a calculation with all the electrons."}, "notes": ["A Bader charge is not an oxidation state: in a salt it's usually smaller, and in an alloy it also counts how the atoms share the space.", "Our own script averages the atoms' charges, and gives any maximum of the density on a bond between two like atoms of a non-metal or metalloid to those atoms.", "Electrons between the atoms, as in an electride, count as an atom's unless the density has a maximum there.", "The values leave out spin–orbit coupling.", "The remaining notes are on the crystal's structure and ground state.", "r²SCAN can give a metal moments that are too large, or that the real one lacks, and can choose the wrong order."], "values": {"mean_charges_e": {"Ni": 0.52, "Pt": -0.23, "Zn": 0.78}, "mean_basin_volumes_Å3": {"Ni": 10.0, "Pt": 16.1, "Zn": 9.8}}, "structure": {"cell": {"a": 13.877, "b": 3.886, "c": 6.126, "beta": 106.1}, "sites": [["Ni", "4i", 0.2739, 0, 0.3617], ["Pt", "4i", 0.0976, 0, 0.4571], ["Pt", "4i", 0.1809, 0, 0.9217], ["Pt", "4i", 0.3575, 0, 0.8013], ["Pt", "4i", 0.4537, 0, 0.2713], ["Zn", "2a", 0, 0, 0]], "relaxed_in": "r²SCAN", "starting_structure": "a calculated one from the Alexandria database"}, "ground_state": {"method": "r²SCAN", "program": "our DFT code", "energy_above_hull_meV_per_atom": 30, "magnetic_order": "ferromagnetic"}, "run_times": {"this_property": ["Our DFT code, r²SCAN single point with Bader charges (11 atoms, 640 k-points, spin-polarised): 78 s on 16 vCPUs (AMD EPYC)."]}}